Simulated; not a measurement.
{"formula": "Hg2BeTe3", "space_group": "Cmc2_1", "property": "point defect", "of": {"defect": "I on Te's site", "site": ["Te", "8b", 0.1506, 0.1866, 0.391]}, "method": {"name": "r²SCAN+rVV10 supercell at one k-point, searched from several starting structures in PBEsol, corrected for its size, and set against HSE06's band edges", "program": "VASP 6.6.1, with our DFT code for the band edges and the permittivity, and pydefect 0.10.1 for the correction", "known_error": "Twenty donors' levels were 0.15 eV from measured ones on average, but the seven deeper than 0.1 eV were 0.4 off and the worst 1.4; formation energies were 0.5 eV off for Schottky and Frenkel pairs, nearly all in halides, and a like calculation of neutral oxygen vacancies was 0.8 eV off."}, "notes": ["Charges from +1 to −1 were calculated, in a supercell of 48 atoms whose images lie 10.5 Å apart. There, at one mean-value k-point, away from Γ, VASP relaxed twelve defect structures with PBEsol, and then, with r²SCAN+rVV10, the best at each charge that the defect held. A relaxation stops, often at its first step in the second functional, once it is predicted to gain under 4 meV more in the first or 8 meV in the second, and that gain is counted. One that runs out of steps may have up to 50 meV left. The size correction (after Kumagai and Oba) uses a static permittivity of 15.8 to 15.9 by axis. Of two sites it is on the one that is lowest at a charge of +1, by 0.12 eV in PBEsol. Its other charges were started only there, and on another site its levels may differ.", "I₂ is taken as no richer than at 1000 K and 1 bar, and all else is at 0 K.", "Only the nearest neighbours are listed, so longer bonds may be left out.", "The remaining notes are on the crystal's structure and ground state.", "Without spin–orbit coupling, a narrow gap in r²SCAN+rVV10 of a compound of Sb, Te, Hg or Tl can be too wide as well as too narrow.", "With spin–orbit coupling a gap in r²SCAN+rVV10 is usually too narrow, so it needn't be nearer the real one than the gap without."], "structure": {"cell": {"a": 13.102, "b": 7.596, "c": 7.195}, "sites": [["Hg", "8b", 0.1584, 0.1696, 0], ["Be", "4a", 0, 0.3459, 0.494], ["Te", "4a", 0, 0.3686, 0.8377], ["Te", "8b", 0.1506, 0.1866, 0.391]], "relaxed_in": "r²SCAN+rVV10", "starting_structure": "a calculated one from the Open Quantum Materials Database"}, "values": {"host_band_gap_eV": 1.22, "stable_charges": [1, 0], "transition_levels": [{"charges": "+1/0", "above_valence_band_eV": 1.21, "below_conduction_band_eV": 0.01, "kind": "shallow donor"}], "formation_energy_with_fermi_level_at_valence_band_top_eV": {"+1": 0.22, "0": 1.44, "-1": 2.7}, "formation_energy_with_fermi_level_in_mid_gap_eV": 0.83, "growth_for_these_energies": {"favours_the_defect": "most", "chemical_potentials_from_elements_at_0_K_eV": {"I": -1.06, "Te": -0.32}, "in_equilibrium_with": ["the phases into which the crystal would decompose, in its place", "elemental Hg", "I₂ gas at 1000 K and 1 bar", "solid HgTe from the Materials Project"]}}, "ground_state": {"method": "r²SCAN+rVV10", "program": "our DFT code", "energy_above_hull_meV_per_atom": 13, "magnetic_order": "none"}, "notes_on_the_results": {"notes": ["Aligned by the mean electrostatic potential, HSE06's valence-band top lies 0.22 eV below r²SCAN+rVV10's, and its conduction-band bottom 0.19 eV above r²SCAN+rVV10's, whose gap is 0.81 eV with the supercell's settings. These values leave out spin–orbit coupling, which narrows the ground state's gap by 0.25 eV. Unless it is said below, a deep level stays put while those edges move, so its depth changes by that edge's shift.", "The level (+1/0) is shallow: no deeper state of its electron was found by a search that began in PBEsol, and a hydrogen-like model with a calculated band mass of 0.1 free-electron masses binds it by under 0.01 eV. No negative state was found to be stable in the gap (though the crossing (+1/−1) lies only 0.02 eV inside the conduction band).", "At a charge of +1, it has 1 Be at 2.44 Å and 3 Hg at 3.19 Å, where Te had 1 Be at 2.43 Å and 3 Hg at 2.83 Å.", "At a charge of −1 it or the atoms near it can rearrange, but the best such structure that was found misses being stable by 0.04 eV where it comes nearest: it has 1 Be at 2.46 Å and 3 Hg at 3.09 to 3.23 Å, where Te had 1 Be at 2.43 Å and 3 Hg at 2.83 Å, and lies 0.8 Å off the site, and one Hg atom has moved 1.8 Å off its site.", "These energies put the crystal 13 meV per atom above its competing phases of other formulas, which is within the functional's error, so it is taken as level with them, which narrows the chemical potentials' range or fixes them.", "At a charge of −1 the extra electrons spread widely from each of the search's usual starting structures that settled in PBEsol, whose conduction band lies too low. So four distorted starting structures were relaxed again at a k-point where that band lies 0.36 eV higher. The lowest structure that kept those electrons localised was relaxed in r²SCAN+rVV10 at the usual k-point, and kept them there too."]}, "run_times": {"this_property": ["Our DFT code, r²SCAN single point, 2 runs (12 atoms): 13 s (36 k-points) and 36 s (120 k-points) on 4 vCPUs (AMD EPYC).", "Our DFT code, r²SCAN single point with band energies (12 atoms, 72 k-points, bands at 76 k-points): 22 s on 16 vCPUs (Intel Xeon).", "Our DFT code, r²SCAN single point with band energies, 2 runs (12 atoms, bands at 4 k-points): 16 s (64 k-points) and 22 s (72 k-points) on 4 vCPUs.", "Our DFT code, HSE06 single point with band energies (12 atoms, 48 k-points, bands at 1 k-point): 4.3 min on 16 vCPUs (AMD EPYC).", "Our DFT code, r²SCAN DFPT Γ-point phonons, permittivity and Born charges with their ground state (12 atoms, 72 k-points, further k-points of its own for the field's response): 1.9 min on 16 vCPUs (AMD EPYC).", "pydefect, finite-size charge corrections, 12 runs: 2 to 3 s each on 4 vCPUs (AMD EPYC), summing to 35 s.", "Its runs, timed or not, include those on the perfect crystal, and any on an element, but not those behind its hull of competing phases."]}}